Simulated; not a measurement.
{"formula": "Cs2Al2As2O7", "space_group": "Imm2", "property": "lattice thermal conductivity", "of": {"temperature_K": 600}, "method": {"name": "the phonons' Boltzmann equation with three-phonon, four-phonon and isotope scattering, and wave-like tunnelling between branches, on forces from r²SCAN", "program": "The DFT code, phono3py 4.13 and FourPhonon 1.3, with our own scripts for the force constants", "known_error": "In our tests near 300 K, some in PBEsol, crystals that were too anharmonic for this method or had imaginary modes came out at 0.3 to 4 times the measured value."}, "notes": ["The crystal is taken as perfectly ordered, and any mixing of its elements on one kind of site, as in a solid solution, would usually lower the conductivity, and greatly if their masses differ widely.", "An element's sites are numbered in the order in which the structure lists them.", "Wavevectors q are in the reciprocal axes of the conventional cell.", "The remaining notes are on the crystal's structure and ground state.", "The gap in r²SCAN is typically 20 to 30% too narrow, by our tests."], "caution": "Some of these results are doubtful; see the notes after them.", "structure": {"cell": {"a": 5.485, "b": 10.058, "c": 8.894}, "sites": [["Cs", "2a", 0, 0, 0], ["Cs", "2b", 0, 0.5, 0.1463], ["Al", "4d", 0, 0.162, 0.406], ["As", "4d", 0, 0.2984, 0.7269], ["O", "2a", 0, 0, 0.3429], ["O", "4d", 0, 0.1608, 0.6049], ["O", "8e", 0.2433, 0.2464, 0.8437]], "relaxed_in": "r²SCAN", "starting_structure": "a calculated one from the Materials Project"}, "values": {"conductivity_W_per_m_K": null}, "ground_state": {"method": "r²SCAN", "program": "dft", "energy_above_hull_meV_per_atom": 0, "magnetic_order": "none"}, "notes_on_the_results": {"notes": ["The conductivity isn't settled, since at 600 K the calculated widths of its phonons are on average 23.4% of their frequencies, counting none as over 100%, and we trust this perturbation theory only up to 8%. Without four-phonon scattering, whose calculated rates are unsure once they are so high, the mean width would be 9.3%. The fitted force constants give no imaginary phonon.", "The solution itself came to 0.83 W/(m K), as a mean over directions. That and the figures below may be far off, and count as no values. In our tests, crystals that were too anharmonic mostly came out at 0.4 to 0.9 times their measured conductivities, but CuI at 4 times. The force constants were fitted to the forces in 108 randomly displaced supercells, with Born charges found by perturbation theory with r²SCAN.", "By direction, the solution came to 1.12 W/(m K) along a, 0.55 along b and 0.83 along c.", "The heat capacity is 2.00 MJ/(m³ K). In displacements as large as classical thermal motion's, the cubic forces are 24% of the harmonic ones. The strongest bonds set that figure, which says little of a loosely held atom. Over all the modes, most of which carry little heat, the phonons' widths are on average 23.4% of their frequencies, and would be 9.3% without four-phonon scattering. Four-phonon collisions make 40% of the scattering of those that carry the heat.", "Half of the heat is carried by phonons below 165 cm⁻¹, and nine tenths below 509, in a spectrum that reaches 963 and whose widest gap runs from 680 to 735. Half is carried by free paths of over 0.44 nm, in modes that hold 10% of the heat capacity. Half is carried by phonons that are faster than 2.1 km/s, and half by those that live longer than 0.19 ps. These medians follow whichever modes still carry the heat, so more scattering can raise them. Those figures are of the mean over directions. In the worst one, half of the heat is carried by modes that hold 3.6% of the heat capacity, and the carriers' velocities have a median component that way of 1.2 km/s, and their lifetimes a median of 0.22 ps. In the best, those are 4.0%, 2.1 km/s and 0.18 ps.", "By frequency, in steps of 100 cm⁻¹ from zero, the shares of the heat are 33, 23, 12, 14, 7, 5 and 3%, with 3% above 700. By branch, counted from the lowest at each wavevector, the first 6 carry 3, 10, 2, 2, 1 and 2%, and the other 33 together 80%.", "These are the 8 modes with the largest shares of the heat on this mesh of 630 wavevectors, each with its number of equivalent wavevectors, its frequency, speed and lifetime, and their joint share: branch 2 at q = (1/9, 0, 1/7), ×4, 18 cm⁻¹, 2.1 km/s, 3.8 ps, 1.2%; branch 2 at q = (1/9, 1/5, 0), ×4, 22 cm⁻¹, 2.3 km/s, 2.9 ps, 1.2%; branch 2 at q = (1/9, 0, 0), ×2, 19 cm⁻¹, 2.7 km/s, 2.5 ps, 0.9%; branch 2 at q = (0, 0, 1/7), ×2, 10 cm⁻¹, 1.8 km/s, 6.1 ps, 0.7%; branch 2 at q = (1/9, 1/5, 1/7), ×8, 25 cm⁻¹, 2.3 km/s, 0.94 ps, 0.7%; branch 7 at q = (1/9, 1/5, 2/7), ×8, 65 cm⁻¹, 6.0 km/s, 0.18 ps, 0.7%; branch 7 at q = (1/9, 2/5, 2/7), ×8, 66 cm⁻¹, 5.6 km/s, 0.19 ps, 0.6%; branch 7 at q = (1/9, 2/5, 3/7), ×8, 66 cm⁻¹, 5.8 km/s, 0.17 ps, 0.6%. The modes nearest Γ also stand for the longer waves that the mesh misses, so their shares, and those of the lowest frequencies, depend on the mesh. The four-phonon rates are sampled at random, so the lifetime and share of a mode that is scattered mostly that way can be far off.", "It would be 38% higher without four-phonon scattering, the same with one isotope of each element, and 1% lower by relaxation times, which treat every collision as resisting the flow. Tunnelling between modes gives 71% of it, or 0.59 W/(m K), which is left out of the shares of the heat above. In grains of 100 nm, whose walls scatter every phonon, it is 0.83 W/(m K), or 100% as much. That includes 0.59 W/(m K) of tunnelling, which was calculated again with the walls' scattering added to the modes' widths. Of the heat in those grains, tunnelling aside, half is carried below 166 cm⁻¹ and nine tenths below 509, and the lowest three branches carry 15%. With tunnelling, the conductivity within such a grain is 1.12 W/(m K) along a, 0.55 along b and 0.83 along c. Tunnelling isn't calculated again for the mean values without four-phonon scattering and with one isotope of each element, but is held at 0.59 W/(m K).", "By the fitted force constants, the lowest optical mode at Γ is 14 cm⁻¹, with 81% of its kinetic energy on O (61% on O3 and 20% on O2) and 18% on Cs (14% on Cs2); and the lowest mode of the waves that double the cell, at the zone-boundary point q = (0, 0, 1), is 18 cm⁻¹, with 83% of its kinetic energy on O (73% on O3) and 14% on As. Under 40 cm⁻¹ the fit can be off by tens of cm⁻¹, and can hide a weak instability. A mode can be low because its atoms are heavy, so these shares needn't show which atom is held most loosely.", "At 600 K its phonons are strongly damped. Heat then also shifts their frequencies, which is left out, and can change the value by a third or more. The widths and the four-phonon share may be too high, and the conductivity too low, since the crystal has stiff bonds, with phonons up to 963 cm⁻¹, and where such bonds swing, as in a molecular ion, this method can overstate four-phonon scattering.", "In its harmonic spectrum, by frozen waves, a mode at Γ or on the zone's boundary is too soft, beside the calculation's noise, to be sure of its frequency or that it's real."]}, "run_times": {"this_property": ["Drawing of randomly displaced supercells: 2 s on 4 vCPUs (AMD EPYC).", "r²SCAN single point, 48 runs: from 9 s (39 atoms, 4 k-points) to 23 s (39 atoms, 2×2×2 k-mesh) on 4 vCPUs (AMD EPYC), summing to 14 min.", "r²SCAN single point, 64 runs: from 7 s to 17 s (both of those: 65 atoms, 4 k-points) on 16 vCPUs (AMD EPYC), summing to 12 min.", "r²SCAN DFPT permittivity and Born charges with their ground state (13 atoms, 45 k-points, further k-points of its own for the field's response): 13 s on 16 vCPUs (AMD EPYC).", "phono3py and FourPhonon, phonon Boltzmann transport with three-phonon scattering and randomly sampled four-phonon processes, after a fit of force constants to given forces (13 atoms, 630 three-phonon q-points): 6.1 min on 16 vCPUs (AMD EPYC).", "Together these used 5.8 vCPU-hours."]}}